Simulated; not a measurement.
{"formula": "C3H6MnN4O4", "space_group": "Pca2_1", "property": "orbital make-up of the electronic states", "method": {"name": "r²SCAN+rVV10, with Löwdin's projections of the states", "program": "our DFT code", "known_error": "In our tests on 61 crystals, our DFT code and VASP agreed within 0.05 eV on a centre and 1 point on a share nine times in ten, but another choice of orbitals often changes a share by 10 to 60% of itself, and typically moves a centre by 0.1 eV, or by 0.3 for an early metal's d and 0.7 for a metal's p."}, "notes": ["Our DFT code projects the states on free atoms' orbitals, made orthogonal by Löwdin's method, and our own script averages over energy, so counts and shares are approximate.", "A shell's centre is the mean energy of the middle 80% of its filled states, over all its element's atoms, and its marks are the means around their 10% and 90% points. Its count includes its share of the bonds, so a formally empty shell has one too.", "Energies are from the valence-band top, and states are counted down to −12 eV. A shell may have gaps between its marks, so its centre is a mean and needn't be a level. Weight in a distant band can pull a mark far out, and the centre too.", "The shares of the highest filled and the lowest empty state are means over any states that are degenerate with them. Those within 0.3 eV can differ, since a flatter band nearby can outweigh that state.", "The rest of the states lies in shells that aren't named, such as most elements' outer s, or in no orbital, as between the atoms. Most metals' empty p shells aren't projected on, so their neighbours' counts and shares take in part of that weight.", "The remaining notes are on the crystal's structure and ground state.", "Without a U, the gap in r²SCAN+rVV10 of a compound with moments on an open d shell can be several times too narrow.", "r²SCAN+rVV10 can choose the wrong magnetic order, or give one to a crystal that really has none."], "caution": "Some of these results are doubtful; see the notes after them.", "values": {"filled_shells": {"Mn 3d": {"electrons_per_atom": 5.2, "centre_eV": -1.61, "lower_mark_eV": -4.8, "upper_mark_eV": -0.1}, "C 2p": {"electrons_per_atom": 2.2, "centre_eV": -6.6, "lower_mark_eV": -9.2, "upper_mark_eV": -2.9}, "O 2p": {"electrons_per_atom": 4.9, "centre_eV": -5.3, "lower_mark_eV": -9.2, "upper_mark_eV": -2.7}, "N 2p": {"electrons_per_atom": 3.1, "centre_eV": -5.14, "lower_mark_eV": -10.3, "upper_mark_eV": -2.7}, "H 1s": {"electrons_per_atom": 0.5, "centre_eV": -7.7, "lower_mark_eV": -9.5, "upper_mark_eV": -4.6}}, "shares_within_0.3_eV_of_the_valence_band_top_percent": {"Mn 3d": 69, "O 2p": 14, "N 2p": 8, "C 2p": 1, "the rest": 8}, "shares_within_0.3_eV_of_the_conduction_band_bottom_percent": {"N 2p": 56, "Mn 3d": 22, "C 2p": 10, "O 2p": 5, "H 1s": 3, "the rest": 5}, "shares_of_the_highest_filled_state_percent": {"Mn 3d": 66, "O 2p": 13, "N 2p": 12, "C 2p": 1, "the rest": 8}, "shares_of_the_lowest_empty_state_percent": {"N 2p": 32, "Mn 3d": 24, "C 2p": 22, "O 2p": 11, "H 1s": 7, "the rest": 5}}, "structure": {"cell": {"a": 9.741, "b": 8.371, "c": 8.108}, "sites": [["Mn", "4a", 0.0617, 0.2474, 0], ["C", "4a", 0.1849, 0.9913, 0.4661], ["C", "4a", 0.2477, 0.7021, 0.423], ["C", "4a", 0.2496, 0.8667, 0.855], ["O", "4a", 0.0442, 0.2464, 0.7287], ["O", "4a", 0.0657, 0.9675, 0.5217], ["O", "4a", 0.0718, 0.2669, 0.2626], ["O", "4a", 0.2506, 0.1179, 0.4949], ["N", "4a", 0.1413, 0.632, 0.4984], ["N", "4a", 0.1465, 0.6021, 0.9146], ["N", "4a", 0.1836, 0.4852, 0.5371], ["N", "4a", 0.1899, 0.468, 0.986], ["H", "4a", 0.0018, 0.3299, 0.3241], ["H", "4a", 0.0546, 0.1497, 0.6622], ["H", "4a", 0.0903, 0.3306, 0.6645], ["H", "4a", 0.1486, 0.2498, 0.3362], ["H", "4a", 0.1442, 0.8998, 0.8265], ["H", "4a", 0.1907, 0.8682, 0.2403]], "relaxed_in": "r²SCAN+rVV10", "starting_structure": "a measured one from the Crystallography Open Database"}, "ground_state": {"method": "r²SCAN+rVV10", "program": "our DFT code", "energy_above_hull_meV_per_atom": 175, "magnetic_order": "antiferromagnetic"}, "notes_on_the_results": {"notes": ["What a shell has below the lowest energy that is counted, as in the 2s bands of N, O and F, is left out, so its count can be short. That limit may run through a band here, so the marks and centres of N 2p may depend on it.", "The remaining notes are on the crystal's structure and ground state.", "In rougher runs, whose k-points may differ, another magnetic order lies only 2.5 meV per Mn above the one that is given, and has a gap in r²SCAN+rVV10 that is about 0.3 eV narrower."]}, "run_times": {"this_property": ["Our DFT code, r²SCAN+rVV10 single point with density of states (72 atoms, 3×3×3 k-mesh, 294-point k-mesh for the density of states, spin-polarised): 15 min on 16 vCPUs (AMD EPYC)."]}}